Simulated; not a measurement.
{"formula": "BiScSe3", "space_group": "R3m", "property": "Seebeck coefficient against doping and temperature", "of": {"carriers": "holes"}, "method": {"name": "Boltzmann equation at a constant relaxation time, on HSE06's bands with spin–orbit coupling, as our own script fitted them to its levels and r²SCAN's", "program": "The DFT code and BoltzTraP2 26.3.1", "known_error": "In our tests on 16 doped crystals with gaps under 1 eV in r²SCAN, it missed 66 measured coefficients by 20 μV/K in the median, and nine in ten by under 70. Our checks add no k-points between the lines that a note describes, so a value can occasionally be off by several times what they show, above all where many bands cross near an edge, as in a supercell."}, "notes": ["Each mass is that of one parabolic band with as many holes and the same conductivity or Seebeck coefficient. Those are of the holes alone, and count the undoped crystal's own among them.", "The values without an axis are for grains of all orientations side by side.", "While one sign of carrier conducts, the coefficient depends on how the relaxation time changes with energy, and not on its length. The second set of values has scattering in proportion to the density of states, which in doped crystals missed measurements by more, nearly always falling short, and sometimes had the wrong sign.", "Doping only moves the Fermi level in the static crystal's bands, which is crude at 10²¹ per cm³. Phonon drag and polarons are left out, and whether the crystal can be so doped or so heated isn't calculated.", "The remaining notes are on the crystal's structure and ground state.", "Without spin–orbit coupling, the gap in r²SCAN+rVV10 of a compound of Pb, Bi or Po can be far wider than the real one, as it is in PbTe and Bi₂Te₃.", "With spin–orbit coupling a gap in r²SCAN+rVV10 is usually too narrow, so it needn't be nearer the real one than the gap without."], "caution": "Some of these results are doubtful; see the notes after them.", "structure": {"cell": {"a": 3.987, "c": 28.801}, "sites": [["Sc", "3a", 0, 0, 0], ["Bi", "3a", 0, 0, 0.2025], ["Se", "3a", 0, 0, 0.3784], ["Se", "3a", 0, 0, 0.6088], ["Se", "3a", 0, 0, 0.8137]], "relaxed_in": "r²SCAN+rVV10", "starting_structure": "a guess, made by putting other elements into a structure that a learned potential had relaxed, and scaling its cell"}, "values": {"net_doping_per_cm3": [1e+18, 1e+19, 1e+20, 1e+21], "seebeck_coefficient_microvolt_per_K": {"300 K": [379, 190, 72, 22], "600 K": [482, 292, 135, 43], "900 K": [296, 355, 186, 64]}, "seebeck_coefficient_with_scattering_by_density_of_states_microvolt_per_K": {"300 K": [343, 145, 25, -1], "600 K": [412, 219, 64, 7], "900 K": [229, 270, 104, 15]}, "seebeck_coefficient_by_axis_microvolt_per_K": {"a": {"300 K": [388, 198, 78, 27], "600 K": [492, 304, 145, 51], "900 K": [220, 366, 198, 74]}, "c": {"300 K": [370, 180, 64, 10], "600 K": [468, 276, 120, 19], "900 K": [437, 338, 164, 36]}}, "conductivity_over_relaxation_time_1e18_per_ohm_m_s": {"300 K": [0.068, 0.67, 5.8, 41], "600 K": [0.062, 0.61, 5.5, 39], "900 K": [0.099, 0.56, 5.2, 38]}, "conductivity_over_relaxation_time_by_axis_1e18_per_ohm_m_s": {"a": {"300 K": [0.053, 0.53, 5.1, 44], "600 K": [0.052, 0.52, 5.0, 43], "900 K": [0.097, 0.5, 4.8, 42]}, "c": {"300 K": [0.099, 0.95, 7.1, 34], "600 K": [0.082, 0.8, 6.5, 32], "900 K": [0.1, 0.68, 5.8, 30]}}, "undoped_seebeck_coefficient_microvolt_per_K": {"300 K": null, "600 K": null, "900 K": 48}, "undoped_seebeck_coefficient_with_scattering_by_density_of_states_microvolt_per_K": {"300 K": null, "600 K": null, "900 K": 17}, "undoped_seebeck_coefficient_by_axis_microvolt_per_K": {"a": {"300 K": -244, "600 K": null, "900 K": -65}, "c": {"300 K": 528, "600 K": 393, "900 K": 357}}, "undoped_conductivity_over_relaxation_time_1e18_per_ohm_m_s": {"300 K": 4.6e-06, "600 K": 0.0057, "900 K": 0.08}, "undoped_conductivity_over_relaxation_time_by_axis_1e18_per_ohm_m_s": {"a": {"300 K": 4.5e-06, "600 K": 0.0059, "900 K": 0.088}, "c": {"300 K": 4.8e-06, "600 K": 0.0052, "900 K": 0.065}}, "undoped_carriers_of_each_sign_per_cm3": {"300 K": 35000000000000.0, "600 K": 4.8e+16, "900 K": 7.6e+17}, "fermi_level_below_the_valence_band_top_eV": {"300 K": [-0.06, 0.01, 0.15, 0.5], "600 K": [-0.17, -0.04, 0.13, 0.49], "900 K": [-0.28, -0.12, 0.1, 0.48]}, "conductivity_mass_in_electron_masses": {"300 K": [0.41, 0.42, 0.49, 0.69], "600 K": [0.46, 0.46, 0.51, 0.72], "900 K": [0.5, 0.51, 0.55, 0.75]}, "seebeck_mass_in_electron_masses": {"300 K": [0.41, 0.41, 0.53, 0.73], "600 K": [0.47, 0.48, 0.57, 0.71], "900 K": [0.54, 0.55, 0.61, 0.73]}, "highest_power_factor_over_relaxation_time_1e10_W_per_m_K2_s": {"300 K": 3.1, "600 K": 11, "900 K": 21}, "doping_at_that_power_factor_per_cm3": {"300 K": 4e+20, "600 K": 3e+20, "900 K": 3e+20}, "seebeck_coefficient_at_that_power_factor_microvolt_per_K": {"300 K": 41, "600 K": 88, "900 K": 119}, "with_a_coefficient_of_at_least_100_microvolt_per_K": {"highest_power_factor_over_relaxation_time_1e10_W_per_m_K2_s": {"300 K": 2.8, "600 K": 11}, "doping_at_that_power_factor_per_cm3": {"300 K": 4e+19, "600 K": 2e+20}, "seebeck_coefficient_at_that_power_factor_microvolt_per_K": {"300 K": 102, "600 K": 101}}, "gap_of_these_bands_eV": 0.65}, "ground_state": {"method": "r²SCAN+rVV10", "program": "dft", "energy_above_hull_meV_per_atom": 42, "magnetic_order": "none"}, "notes_on_the_results": {"notes": ["The bands are r²SCAN's, corrected by a fit to HSE06's own levels at 44 k-points. Near the edges the fit misses a point that is left out of it by about 2 meV, on average.", "The bands have a gap of 0.65 eV, against a gap of 0.54 eV in r²SCAN with spin–orbit coupling.", "Within 0.3 eV of their top, the valence bands have maxima at a point near k = (0.03, 0.01, 1.49) (one valley, in one spin–orbit branch). Here k is in the reciprocal axes of the conventional cell. Valleys with a barrier of under 15 meV between them count as one. Where the coupling parts the spins, a valley that is named for a point may lie beside it. Where two bands cross, the interpolation can make the crossing look like a valley.", "The sums count the calculated bands' states within 1.2 eV of the band edges, with BoltzTraP2's limit on the Fermi function's argument (fd._FD_XMAX) set to 60. For the second set, our script finds the mean squared velocity at each energy in bins of 0.005 meV, on up to eight randomly shifted k-meshes.", "BoltzTraP2 interpolated the bands from 629 k-points that symmetry leaves distinct, and misses further points near the edges by about 2 meV. The crystal's lattice planes lie up to 9.6 Å apart, so each k-point near a band edge was put on a line of 16 across the zone, at right angles to those planes. As a check, the sums were repeated with lines of half as many, and with a Fourier series that is smoother from one line to the next, each time with other random shifts. That changes the given tables of Seebeck coefficients and conductivities by 5% or less, with a coefficient's size taken as at least 86 μV/K and at most 500. Any that it changes by over 5%, or doesn't give, is null, as is an axis's coefficient wherever its conductivity is. So is any mass or power factor that rests on one, or itself changes by over 10%, or whose best doping isn't settled.", "The undoped crystal's own electrons and holes change the coefficient by 10 μV/K or more up to 10¹⁸ per cm³ at 900 K, and the second set's often at heavier doping and lower temperature too. Those values hang on the gap, and on giving electrons and holes the same relaxation time.", "The undoped values hang on the gap, and the coefficient above all on the assumption that electrons and holes have the same relaxation time. At 300 and 600 K they hold only for a perfect crystal, since a real one's defects can outnumber so few carriers.", "The highest power factor is sought among the dopings of 10¹⁷ to 10²¹ per cm³ that give the coefficient the carriers' own sign, and leave the Fermi level within 0.5 eV of the gap. At 300 and 600 K its coefficient is under 100 μV/K in size, so the carriers' own conduction of heat would leave a poor thermoelectric."]}, "run_times": {"this_property": ["r²SCAN single point, 2 runs (5 atoms): 7 s (100 k-points) and 12 s (392 k-points) on 4 vCPUs (AMD EPYC).", "r²SCAN single point with band energies, 2 runs (5 atoms, 100 k-points): 6 s (bands at 13 k-points) and 10 s (bands at 60 k-points) on 4 vCPUs (AMD EPYC).", "r²SCAN+SOC single point with band energies, 3 runs (5 atoms, 100 k-points): from 12 s (bands at 48 k-points) to 15 s (bands at 55 k-points) on 16 vCPUs (AMD EPYC), summing to 40 s.", "r²SCAN+SOC single point with band energies, 2 runs (5 atoms, 100 k-points, bands at 8 k-points): 10 to 13 s each on 4 vCPUs (AMD EPYC).", "Gaussian-process model of a hybrid's correction to the bands, 3 runs: 1 s each on 4 vCPUs (Intel Xeon), summing to 3 s.", "HSE06+SOC single point with band energies, 2 runs (5 atoms, 49 k-points, light settings): 1.9 min (bands at 16 k-points) and 1.9 min (bands at 20 k-points) on 16 vCPUs (AMD EPYC).", "r²SCAN+SOC single point with band energies, 3 runs (5 atoms, 100 k-points, bands at 162 k-points): 22 to 23 s each on 16 vCPUs (Intel Xeon), summing to 67 s.", "BoltzTraP2, band interpolation and Boltzmann transport, 3 runs (5 atoms, 8 bands): from 30 s to 54 s (both of those: 629 irreducible k-points) on 4 vCPUs (Intel Xeon), summing to 2.0 min.", "BoltzTraP2, band interpolation and search for valleys (5 atoms, 8 bands, 149 irreducible k-points): 16 s on 4 vCPUs (Intel Xeon).", "Together these used 1.7 vCPU-hours."]}}